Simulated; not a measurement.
{"film": "amorphous In–Zn oxide (In:Zn = 1:2)", "defect": "an oxygen vacancy", "series": "Oxygen vacancies in amorphous In–Zn oxide (In:Zn = 1:2), from site to site", "method": "Plane-wave PAW DFT in our DFT code, at the one k-point (¼, ¼, ¼) and at the film's own fixed lattice. r²SCAN found the structures, with the middle of a smooth cutoff at 330 eV in the searches and then at 540 eV. HSE06, DD-PBE0 and HISS are single points at those structures, at 510 eV. DD-PBE0 has 1/ε∞ = 0.249 of exact exchange, by the film's calculated ε∞, and HISS is a double range-separated hybrid. An even number of electrons was relaxed without spin, and then tested for a lower magnetic state in r²SCAN, but in the hybrids only at saddles with a narrow gap. \"HSE06, relaxed\" is no single point, but has each structure converged again in HSE06. At each charge DFT relaxed starting structures about the site, and for a full shell that stayed there a learned potential proposed more. The lowest form at the site was taken, which needn't be the lowest in the cell. Where hops were searched, it then settled, step by step, into any lower minimum that it reaches with its electrons kept, either over less than 0.2 eV or, if that minimum is no hop away, by a way no higher than its lowest hop. Values are for the settled form unless they say otherwise. A vacancy lies at that O site of the perfect film which is left over when all O are matched to those by the least movement, so it can move while trapped electrons stay on some of the same metals. An ionised one often settles at another site, and its main level then includes that move. Annealing, which wasn't done, would let an ionised one find lower sites and the glass close up further about it, and so raise its levels. A formation energy has the Fermi level at the conduction edge, counts O from ½O₂ and H from ½H₂ at rest, and has Kumagai and Oba's correction for a charge's images. A level (q/q′) is the Fermi level at which those charges tie. Levels are counted from the same method's conduction edge in the perfect cell, with its atoms at rest, so a negative one is in the gap and a positive one in the band. That edge is at Γ, from a 2×2×2 mesh. Electrons that spread over more than a quarter of the atoms are the band's, and give no value. Atoms' shares and charges, lengths and harmonic wavenumbers are r²SCAN's. A free energy adds the ideal gas and three modes for each atom that comes or goes, and no other change in the film's vibrations or edges. To see whether the glass itself had relaxed, each full shell's form was undone, with any missing O put back in the best of up to 25 holes. A form one hop away wasn't, and may include such a gain. It's the end of one of the lowest few hops, and others may end lower. In, Ga and Zn count as bonded to O within 2.65, 2.35 and 2.5 Å, and to H within 2.45, 2.2 and 2.25. A bond to O is broken or made if it passes that by 0.15 Å on both sides. Coordinates are in Å from the O, the vacant site, the H or the middle of two H.", "film's_making": "The film is modelled by 7 cubic, periodic and stoichiometric cells of 156 atoms, with no surface and no hydrogen of their own. A learned potential cooled each from a melt, at 10 K/ps from 1,900 to 700 K, at no pressure. 1 more of this film's cells was dropped for beginning to crystallise. r²SCAN relaxed the cells to zero pressure, though a cube keeps a shear stress of about 1 GPa, and aged them: it put a vacancy (neutral, and +2) or a proton at each O, or a hydride beside each metal atom, relaxed, undid that and relaxed again, and kept any form that was over 0.04 eV lower with no O–O or metal–metal bond. A wider search can still find lower ones. A sputtered or ALD film isn't made so, and its structure may differ.", "known_errors": "At 34 sites r²SCAN's search was repeated with twice the effort and another seed. Of their 60 forms, 49 kept their energy within 0.05 eV. Seven came out lower, by up to 0.4 eV (about 30% of r²SCAN's gap), and four higher, by up to 0.75. Forms in five compositions were relaxed again in cells eight times as large, in r²SCAN at the lower cutoff and with no new search. Some bare vacancies then gave their electrons to the band, and fell by 0.4 to 1.5 eV (30% of r²SCAN's gap or more), so the small cell can hold forms that a film wouldn't. They were all three neutral ones whose filled level lay within 0.3 eV of the conduction edge, three of 13 from there to 0.7, and seven of nine at +1 within 0.6, but none of 13 deeper forms. With electrons kept at the defect, 39 levels moved by 0.05 eV (root mean square; 4% of that gap), and 81 formation energies by 0.06, but 20 others, in which more than five atoms move over 0.5 Å, by 0.18 (15%). At the same structures, 16 r²SCAN levels differed in VASP by 0.04 eV, and 40 formation energies by 0.07 (root mean squares; 3 and 5% of the gap). From each method's conduction edge, 29 levels lay on average 0.57 eV higher in r²SCAN than in the RPA with G₀W₀'s edge, and 0.40 higher in HSE06 (19 and 14% of G₀W₀'s gap). DD-PBE0's and HISS's differed from the RPA's by 2 and 5% of it (root mean squares), though their gaps are 17% wider. Where the ionised vacancy barely stays at its site, how far it settles depends on the search. ", "lab_check": "We found no measured thermodynamic level or formation energy of this defect in an amorphous film, so those and their trends with composition are unchecked. In crystalline ZnO, each method makes the vacancy deep, with no stable +1 charge, as is observed. Its filled level's depth there was 32% (1.0 eV) less than its absorption peak's energy in HSE06, which misses our bar of 0.8 eV, and 9 to 11% less in DD-PBE0 and HISS. With no bar set, 53 neutral vacancies' filled levels in amorphous InGaZnO₄ were compared with the mean optical depths of states in two sorts of transistor, which were put down to vacancies only by comparison with DFT. On average HSE06's were 17 and 31% too shallow, DD-PBE0's 36 and 13% too deep, and HISS's within 15%. HSE06's gap of amorphous InGaZnO₄ is 21% under measured ones, and DD-PBE0's and HISS's are 8 to 9% over.", "cell": {"atoms": "In24 Zn48 O84", "side_Å": 12.48, "film's_density_g/cm³": 6.17}, "site": "cell 4, site 141 (InZn3), an O that was chosen at random, apart from its cell's others", "that_O_in_the_perfect_film": {"its_metals_(and_how_many_O_each_has)": "Zn at 1.93 Å (5 O), Zn at 1.93 Å (5 O), Zn at 1.95 Å (4 O), In at 2.47 Å (5 O)", "Bader_charge_e": -1.29, "electron's_potential_energy_over_the_mean_at_O_eV": 0.15, "atoms_within_3.5_Å_xyz": "O 0.00 0.00 0.00; Zn -0.96 -0.36 1.63; Zn -1.24 1.35 -0.60; Zn 1.74 0.89 -0.10; In -0.60 -1.97 -1.36; O -2.16 -0.66 -1.54; O -0.43 -2.72 0.55; O 2.69 -0.83 0.16; In 1.54 -1.97 1.46; O -2.67 0.99 0.85; O 1.79 1.37 -1.99; O -0.62 1.28 2.78; O 1.26 -1.86 -2.33; O 0.27 -1.30 3.01; O 1.90 2.53 0.99; Zn 0.10 2.83 1.78; Zn 1.23 -0.11 -3.18; O -1.15 3.26 0.31"}, "cell's_gap_eV": {"r²SCAN": 0.91, "HSE06": 2.02, "DD-PBE0": 2.7, "HISS": 2.91, "HSE06, relaxed": 2.09}, "calculated_static_permittivity_in_the_correction": 14.1, "charges": [{"charge": "+2", "starting_structures": "28, of which 2 went to another place or bonding", "film's_change": {"furthest_move": "O by 1.43 Å", "move_over_0.5_Å": "3 O and 2 Zn", "bonds_broken": "2 In–O and 2 Zn–O", "bonds_made": "2 In–O and 3 Zn–O"}, "atoms_within_3.5_Å_xyz": "Zn -1.21 1.39 -0.85; Zn -1.24 -0.39 1.63; O -0.56 -2.02 0.50; O -0.92 -0.17 -1.99; Zn 2.24 1.14 0.01; O 2.54 -0.74 0.14; O -2.50 0.74 0.52; In -0.47 -2.23 -1.55; In 1.50 -1.92 1.51; O -0.56 1.22 2.59; O 1.76 1.43 -1.85; Zn 1.06 -0.04 -2.96; O -1.05 3.10 0.16; O 0.25 -1.28 3.03; Zn 0.11 2.85 1.76; O 1.39 -1.90 -2.41", "formation_energy_eV": {"r²SCAN": 2.13, "HSE06": 2.39, "DD-PBE0": 3.0, "HISS": 3.54, "HSE06, relaxed": 2.48}, "of_which_the_images'_correction_in_r²SCAN_eV": 0.46, "a_lower_form_one_hop_away": {"hop": "the vacancy moves", "barrier_in_r²SCAN_eV": 0.6, "formation_energy_eV": {"r²SCAN": 1.94, "HSE06": 2.12, "DD-PBE0": 2.74, "HISS": 3.2, "HSE06, relaxed": 2.19}, "notes": ["This site's list of hops leaves it out, as its search keeps only one for each place and each highest saddle.", "As an exception, this one was undone too, in r²SCAN at the lower cutoff, which showed no gain of the film's own of over 0.05 eV."]}}, {"charge": "+1", "starting_structures": "4, of which 4 gave electrons to the conduction band", "no_form": "r²SCAN found none here, and the hybrids weren't tried."}, {"charge": "0", "starting_structures": "36, of which 9 gave electrons to the conduction band", "trapped_electrons": {"of_the_highest_filled_level": "Zn with 3 O has 14% (and gains 0.51 e), Zn with 3 O has 13% (and gains 0.38 e), Zn with 4 O has 12% (and gains 0.30 e)", "closest_of_those_metals": "Zn–Zn at 2.43 Å, against 2.82 in the perfect film"}, "film's_change": {"furthest_move": "Zn by 0.70 Å", "move_over_0.5_Å": "1 Zn", "bonds_broken": "1 Zn–O"}, "atoms_within_3.5_Å_xyz": "Zn -0.45 0.04 1.41; Zn 1.38 0.90 -0.11; Zn -1.12 1.29 -0.57; O -1.84 -0.64 -1.46; O 2.51 -0.75 0.09; O -0.40 -2.66 0.48; In -0.61 -2.31 -1.54; O -2.61 0.99 0.81; In 1.57 -2.02 1.44; O 1.73 1.36 -1.97; O 0.23 -1.19 2.85; O -0.64 1.36 2.86; O 1.27 -1.89 -2.37; O 1.88 2.57 1.01; Zn 1.20 -0.13 -3.16; Zn 0.08 2.89 1.80", "trapped_electrons'_Kohn–Sham_level_eV": {"r²SCAN": -0.45, "HSE06": -1.09, "DD-PBE0": -1.74, "HISS": -1.64, "HSE06, relaxed": -1.12}, "formation_energy_eV": {"r²SCAN": 3.03, "HSE06": 2.84, "DD-PBE0": 2.85, "HISS": 3.23, "HSE06, relaxed": 2.85}}], "level_(+2/0)_from_the_conduction_edge_eV": {"r²SCAN": 0.45, "HSE06": 0.23, "DD-PBE0": -0.08, "HISS": -0.15, "HSE06, relaxed": 0.18}, "that_level_with_the_lower_forms_one_hop_away_eV": {"r²SCAN": 0.55, "HSE06": 0.36, "DD-PBE0": 0.05, "HISS": 0.01, "HSE06, relaxed": 0.33}, "stable_charge_at_the_conduction_edge,_before_any_hop": {"r²SCAN": "+2", "HSE06": "+2", "DD-PBE0": "0", "HISS": "0", "HSE06, relaxed": "+2"}, "those_methods_agree_on_it": false, "notes": ["At charge +2, the film doesn't go back once the defect is undone, but in r²SCAN stays 0.11 eV over where it began.", "At charge 0, r²SCAN's search found a way under 0.2 eV high on which it gives electrons to the conduction band.", "In DD-PBE0 and HISS, the other charge is the stable one after that hop."], "note_on_the_runs": "A run of rough relaxations has up to four, with the time of all and the steps of the longest.", "run_times": ["rough r²SCAN relaxations of a search, in our DFT code, 36 runs (155 to 156 atoms): 67 to 1,773 s each on 4 vCPUs (AMD EPYC, Intel Xeon).", "relaxations with a learned potential, and not DFT, 2 runs (155 atoms): 5 s each on one shared H100.", "r²SCAN relaxation and single point, in our DFT code, 4 runs (155 to 156 atoms): 132 to 516 s each on 8 vCPUs (AMD EPYC, Intel Xeon).", "single points in HSE06, DD-PBE0, HISS, with the search for lower states, in our DFT code, 3 runs (155 atoms): 689 to 860 s each on 16 vCPUs (AMD EPYC, Intel Xeon).", "HSE06 relaxation and single point, in our DFT code, 3 runs (155 atoms): 681 to 1,134 s each on 16 vCPUs (Intel Xeon).", "the molecule O₂ in each method, in our DFT code (2 atoms): 65 s on one H200.", "r²SCAN force constants by finite differences, in our DFT code (156 atoms): 442 s on 8 vCPUs (Intel Xeon).", "r²SCAN saddle search and single point, in our DFT code (155 atoms): 670 s on 8 vCPUs (Intel Xeon).", "rough r²SCAN relaxations of a search, in our DFT code (156 atoms): 7 s on one H200.", "r²SCAN relaxation and single point, in our DFT code (156 atoms): 18 s on one H200.", "single points in HSE06, DD-PBE0, HISS, with the search for lower states, in our DFT code (156 atoms): 35 s on one H200.", "HSE06 relaxation and single point, in our DFT code (156 atoms): 27 s on one H200.", "single points in r²SCAN, HSE06, DD-PBE0, HISS, with the search for lower states, in our DFT code (156 atoms): 111 s on one H200.", "single points in HSE06, with the search for lower states, in our DFT code (156 atoms): 34 s on one H200."]}